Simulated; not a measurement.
{"formula": "Tb2NiAs2", "space_group": "P6_3/mmc", "property": "orbital make-up of the electronic states", "method": {"name": "r²SCAN, with Löwdin's projections of the states", "program": "our DFT code", "known_error": "In our tests on 61 crystals, our DFT code and VASP agreed within 0.05 eV on a centre and 1 point on a share nine times in ten, but another choice of orbitals often changes a share by 10 to 60% of itself, and typically moves a centre by 0.1 eV, or by 0.3 for an early metal's d and 0.7 for a metal's p."}, "notes": ["Our DFT code projects the states on free atoms' orbitals, made orthogonal by Löwdin's method, and our own script averages over energy, so counts and shares are approximate.", "A shell's centre is the mean energy of the middle 80% of its filled states, over all its element's atoms, and its marks are the means around their 10% and 90% points. Its count includes its share of the bonds, so a formally empty shell has one too.", "Energies are from the Fermi level, and states are counted down to −12 eV, or −17 for Tb 5d, As 4s and As 4p. A shell may have gaps between its marks, so its centre is a mean and needn't be a level. Weight in a distant band can pull a mark far out, and the centre too.", "Densities of states are of both spins, and are converged to about 5%, except beside narrow peaks and in dips. Those at the Fermi level are averaged over about 0.1 eV, so beside a steep edge they take in its tail.", "The rest of the states lies in shells that aren't named, such as most elements' outer s, or in no orbital, as between the atoms. Most metals' empty p shells aren't projected on, so their neighbours' counts and shares take in part of that weight.", "The d shell of Tb is wide enough to take in part of the neighbours' states, so its weight in the filled states and at the Fermi level can be too high.", "The remaining notes are on the crystal's structure and ground state.", "Tb is calculated as trivalent, with its 4f electrons held in the core, so their moment and levels are left out. Its PAW file is pslibrary's, regenerated with an added f projector that was set by agreement with VASP."], "values": {"filled_shells": {"Tb 5d": {"electrons_per_atom": 2.1, "centre_eV": null, "lower_mark_eV": null, "upper_mark_eV": -0.8}, "Ni 3d": {"electrons_per_atom": 9.0, "centre_eV": -1.63, "lower_mark_eV": -3.4, "upper_mark_eV": -0.7}, "As 4s": {"electrons_per_atom": 1.5, "centre_eV": -11.15, "lower_mark_eV": -12.0, "upper_mark_eV": -9.6}, "As 4p": {"electrons_per_atom": 3.9, "centre_eV": -3.14, "lower_mark_eV": -5.0, "upper_mark_eV": -1.2}}, "states_at_the_fermi_level_per_eV_per_atom": 0.23, "mean_states_per_eV_per_atom_in_ranges_from_the_fermi_level": {"−1.5 to 0 eV": 0.79, "−0.3 to 0 eV": 0.19, "0 to 0.3 eV": 0.3, "0 to 1.5 eV": 0.29}, "shares_at_the_fermi_level_percent": {"Tb 5d": 57, "Ni 3d": 22, "As 4p": 13, "the rest": 7}, "states_at_the_fermi_level_per_eV_per_atom_of_its_element": {"Tb 5d": 0.33, "Ni 3d": 0.26, "As 4s": 0.001, "As 4p": 0.075}}, "structure": {"cell": {"a": 4.086, "c": 14.331}, "sites": [["Tb", "4f", "1/3", "2/3", 0.6175], ["Ni", "2b", 0, 0, 0.25], ["As", "2a", 0, 0, 0], ["As", "2c", "1/3", "2/3", 0.25]], "relaxed_in": "r²SCAN", "starting_structure": "a calculated one from the Materials Project"}, "ground_state": {"method": "r²SCAN", "program": "our DFT code", "energy_above_hull_meV_per_atom": 28, "magnetic_order_without_4f_moments": "none"}, "notes_on_the_results": {"notes": ["Part of Tb 5d lies far down, among the s bands, which pull its lower mark down to −9.0 eV, and can pull its centre too, which comes out at −3.05 eV, so neither is given as a value.", "Within 1.5 eV of the Fermi level the density of states, per eV and atom and averaged over about 0.1 eV, is highest (1.70) at −0.75 eV. It stays above half of that from −0.97 to −0.63 eV. Within 1.5 eV of the Fermi level it is lowest (0.13) at +1.25 eV."]}, "run_times": {"this_property": ["Our DFT code, r²SCAN single point with density of states (10 atoms, 300 k-points, 1,805-point k-mesh for the density of states): 15 s on 16 vCPUs (AMD EPYC)."]}}